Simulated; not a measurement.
{"fragment": "SiHI", "formula": "SiHI", "face": "C49-TiSi₂(021)", "about": "Part of a network of reactions for the thermal atomic layer deposition of TiSi2 on itself. The slab was cut from the crystal at rev-vdW-DF2's lattice (a = 3.537, b = 13.585, c = 3.572 Å), and is 8.6 Å thick, with its lowest 56% of atoms held and Si outermost. In rev-vdW-DF2 it had the lowest surface energy, by only 0.1%, of 34 endings of 9 low-index faces that aren't polar, each in its smallest cell, at chemical potentials midway between those of the film's equilibria with its two neighbouring solids. In rev-vdW-DF2's tests of this slab with Cl, CO and an adatom, a finer k-mesh than the energies' moved an energy of adsorption by up to 0.010 eV (0.7%), a wider cell (where the site was the same) by 0.01 eV (0.8%), and more held layers by 0.04 eV (3.3%), where the percentages are of those energies' mean size. By rev-vdW-DF2's static energies this ending would take up more Si even at the film's Si-poor limit, so a lone fragment here binds to a face that would probably be partly covered. The solid TiSi2 of a cycle's reactions is the usual form, against which this one's static energy is -0.015 eV an atom in rev-vdW-DF2. The film is taken to be this form of the crystal, though it may grow in another, or be amorphous.", "method": "Plane-wave PAW DFT. rev-vdW-DF2 made the structures and vibrations, from starts that learned potentials proposed, and r²SCAN+rVV10, optB88-vdW and RPBE are single points on those structures. optB88-vdW is close kin to rev-vdW-DF2, so their agreement shows little, and RPBE has no dispersion, so it binds large fragments too weakly. A star marks what is adsorbed. Each fragment is alone in its cell on a clean face, where a film that grows is crowded and rough. Energies are electronic, with no zero-point energy unless they say so. The slab is Ti30Si60, with its lowest 50 atoms held, in a cell of 1.36 nm² by 25 Å, with a dipole correction. Its k-mesh is 2×2 shifted for structures and 3×3 for energies, which are extrapolated from a Gaussian smearing of 0.2 eV. Each energy had a search for lower electronic states. rev-vdW-DF2's also tested for a magnet, and the other methods have spin only where it found one. Free molecules and solids were relaxed in rev-vdW-DF2 too, in cells and meshes of their own, and each method has one cutoff for them and the slab. Atoms count as bonded within 1.22 times the sum of their covalent radii plus 0.1 Å, and hollows of different stacking aren't told apart. Wavenumbers are with the slab held still, so by the reduced mass the stretch of a bond to one of its atoms is too low, by up to about half where that atom is much the lighter.", "search": "The learned potential PET-MAD relaxed 40 starts, which were made by docking it at random sites. It then tried 16 changes to the lowest. Another learned potential relaxed 96 more starts. DFT relaxed 5 of the proposed structures.", "known_errors": ["Against 9 binding energies of H, O and small molecules on Ru, Rh and Ir, derived from measurements, the mean absolute error was 0.33 eV (29% of the mean size) in rev-vdW-DF2, 0.49 (43%) in r²SCAN+rVV10, 0.33 (29%) in optB88-vdW and 0.29 (25%) in RPBE. In rev-vdW-DF2, all of them were too strong. RPBE's error is mostly that of NH₃ and two alkanes, which it binds too weakly or not at all. In rev-vdW-DF2, 7 differences between them of over 0.2 eV (0.61 on average) were 25% off, and 100% had the right sign. So rev-vdW-DF2 missed our pass mark (0.2 eV and 25%, with differences under 50% off and 85% right in sign). Trends between faces are barely tested. No measured case had a halogen, a precursor or a large ligand, or was on Mo or a compound.", "A random 75 early fragments were searched again, about three times as hard and from another seed. In rev-vdW-DF2 that found a state over 0.1 eV lower (3% of a mean formation energy) in 6 of them, by at most 0.8 eV. The larger ones among them had had about 50 to 65 starts on PET-MAD, where later ones have 112."], "first_starts_that_became_something_else_on_PET-MAD": {"SiH* + I*": 7, "H* + I* + Si*": 2, "SiI* + H*": 1}, "formation_energy_eV": {"reaction": "SiH4(g) + HI(g) → SiHI* + 2 H2(g)", "rev-vdW-DF2": -1.55, "r²SCAN+rVV10": -1.66, "optB88-vdW": -1.51, "RPBE": -0.96, "range": "0.70 eV, 49% of their mean size (0.15 eV without RPBE)", "signs": "agree"}, "in_rev-vdW-DF2": {"bonded": "Si to 2 Si", "bonds_to_the_slab_Å": {"Si1–Si(s)": [2.39, 2.39]}, "own_bonds_Å": {"Si1–H2": 1.5, "Si1–I3": 2.52}, "bader_charge_e": -0.06, "bader_charges_e": {"Si1": 1.02, "H2": -0.62, "I3": -0.47}, "work_function_eV": {"clean": 4.95, "with_it": 4.93}, "largest_move_of_a_slab_atom_Å": 0.11, "wavenumbers_cm-1": "25 29 64 224 248 329 547 653 2100", "poses_and_their_eV_above_it_on_the_structures_mesh": [["Si to 2 Si", 0.0], ["Si to 2 Si and 1 Ti; I to 1 Si", 0.02], ["Si to 1 Si and 1 Ti; I to 1 Si and 1 Ti", 0.04], ["Si to 2 Si and 2 Ti; H to 1 Ti", 0.1]], "structure_Å": "Si1 0.00 0.00 1.30; H2 0.77 0.89 2.22; I3 -1.26 -1.45 2.92; Si(s) 1.18 -1.28 -0.34; Si(s) -1.43 0.99 -0.34"}, "run_times": ["a search for a fragment's poses with the learned potential PET-MAD (93 atoms): 160 s on 16 vCPUs (AMD EPYC).", "relaxations with a learned potential, and not DFT (93 atoms): 15 s on one shared H100.", "rev-vdW-DF2 relaxation of a slab, 6 runs (90 to 93 atoms): 52 to 164 s each on 16 vCPUs (AMD EPYC, Intel Xeon).", "rev-vdW-DF2 single point on a slab, with a search for lower electronic states, 4 runs (90 to 93 atoms): 31 to 838 s each on 16 vCPUs (AMD EPYC, Intel Xeon).", "r²SCAN+rVV10 single point on a slab, with a search for lower electronic states, 2 runs (90 to 93 atoms): 119 to 125 s each on 16 vCPUs (AMD EPYC).", "optB88-vdW single point on a slab, with a search for lower electronic states, 2 runs (90 to 93 atoms): 33 to 66 s each on 16 vCPUs (AMD EPYC, Intel Xeon).", "RPBE single point on a slab, with a search for lower electronic states, 2 runs (90 to 93 atoms): 44 to 125 s each on 16 vCPUs (AMD EPYC, Intel Xeon).", "rev-vdW-DF2 force constants of an adsorbate by finite differences in the DFT code (93 atoms): 802 s on 16 vCPUs (Intel Xeon)."]}